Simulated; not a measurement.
{"film": "amorphous In–Ga–Zn oxide (In:Ga:Zn = 2:1:1)", "defect": "one H in an oxygen vacancy", "method": "Plane-wave PAW DFT in VASP 6.6.1, with the potentials In_d, Ga_d_GW, Zn, O and H, at 450 eV, in a periodic amorphous cell of about 72 metal atoms, made self-consistent at the one k-point (¼, ¼, ¼). Each run begins with a rough one in PBEsol, which in a charged cell gives a BRMIX warning, as it starts from neutral atoms. Every run is a single point at a structure that r²SCAN relaxed in our DFT code, in a cell that a learned potential had quenched. A defect's structure is a minimum from a search about one site. It needn't be the lowest there, nor its charge the stable one. The cell has one defect for about 100 O, and a uniform background cancels any charge. Its O are matched to the perfect film's by the least movement, which also names any vacant site, and a distance from the defect is from the nearest of that site and its H. r²SCAN and LAK are meta-GGAs, and HSE06 is a screened hybrid. A quadrupole coupling, as NMR sees it, is C_Q = eQV_zz/h, where V_zz is the largest principal value in size of the electric field gradient at the nucleus, with the atoms at rest and no spin. η is that tensor's asymmetry, from 0 to 1, and near 1 the sign of C_Q means little. Q is 2.85783 for ²H, −25.58 for ¹⁷O, 772 for ¹¹⁵In, 107 for ⁷¹Ga and 122 for ⁶⁷Zn, in mb (Pyykkö, Mol. Phys. 116, 1328, 2018), the last good to 8%. The cores are frozen, so their polarisation is left out. The atoms described are any H, any hydroxyl's O, the nearest metal to any H on metal and, where electrons are trapped, the nearby metal or pair of metals whose spheres gain most s electrons in r²SCAN. Beside an H, those must also match the metals that hold the electrons in our DFT code. If that leaves no O or no metal, the most changed one is added, which is that within 4 Å whose 1s level the defect moves most, up or down. In, Ga and Zn count as bonded to O within 2.65, 2.35 and 2.5 Å, and to H within 2.45, 2.2 and 2.25, and H to O within 1.3.", "film's_making": "The film is modelled by 8 cubic, periodic and stoichiometric cells of 171 atoms, with no surface and no hydrogen of their own. A learned potential cooled each from a melt, at 10 K/ps from 1,900 to 700 K, at no pressure. r²SCAN relaxed the cells to zero pressure, though a cube keeps a shear stress of about 1 GPa, and aged them: it put a vacancy (neutral, and +2) or a proton at each O, or a hydride beside each metal atom, relaxed, undid that and relaxed again, and kept any form that was over 0.04 eV lower with no O–O or metal–metal bond. A wider search can still find lower ones. A sputtered or ALD film isn't made so, and its structure may differ.", "known_errors": "Against PySCF's r²SCAN with all electrons in 11 small molecules, the gradients at In, Ga and Zn were on average 10 to 12% too small with the usual potentials, and 2 to 4% with semicore ones, which free the next s and p shells. With either they were about 4% too small at O, and 3% too large at H. In four cells of amorphous InGaZnO₄, semicore potentials raised In's by 10%, Ga's by 9% and Zn's by 4%. No value here is corrected for that. In five defects' cells with the usual potentials, a cutoff of 600 eV or four k-points moved an element's in r²SCAN by under 1% on average. No larger cell was tried, and no second code has repeated a film.", "lab_check": "Against seven measured couplings of Zn, Ga and O in crystalline oxides and hydroxides, r²SCAN's median miss was 20%, which misses our bar of 15%, LAK's 20% and HSE06's 18%. r²SCAN's were 20 to 26% too small at three Ga, 43% at the one Zn, and up to 17% too large at three O. With semicore potentials, which we tried afterwards, its median miss was 18%. We found none at In or H, or in a film.", "series": "Quadrupole couplings: single H atoms in oxygen vacancies in amorphous In–Ga–Zn oxide (In:Ga:Zn = 2:1:1)", "cell": {"name": "cell 2, site 152", "atoms_with_no_defect": "In36 Ga18 Zn18 O99", "side_Å": 13.01, "film's_density_g/cm³": 6.1}, "charge": "−1", "hydrogen_is": "H on metal", "metals_about_the_vacant_site_in_the_perfect_film": "InGa2", "atoms_within_4_Å_of_the_defect_or_described_below,_by_their_numbers_in_this_cell,_xyz_in_Å": "the vacant site: -0.15 -0.18 -0.07; H 170: 0.00 0.00 0.00; Ga 49: 0.51 1.12 -1.16; In 16: -1.05 1.05 1.38; O 124: -2.57 -0.01 0.45; O 158: 2.26 0.95 -0.61; O 128: -0.44 2.57 -0.44; Ga 43: -2.29 -1.80 0.03; O 131: -0.98 -2.76 0.93; O 114: 0.59 -2.31 -1.94; O 140: -0.03 0.80 -2.87; In 30: 2.90 -0.64 0.64; O 79: 0.43 2.20 2.30; O 134: -0.93 -0.31 3.08; Zn 69: -0.16 -2.04 2.63; O 145: 2.18 -0.08 2.55; O 153: 2.31 -2.63 0.62; In 28: -3.05 0.70 -2.07; O 89: -2.51 -2.46 -1.65; In 25: 0.59 -3.74 -0.29; In 3: 0.98 -0.95 -3.47; In 35: 0.84 3.71 0.87", "about_this_form": ["A wider search in r²SCAN has since found a lower form at this site and charge.", "In r²SCAN this form's highest filled level lies over the conduction edge or within 0.3 eV of it, so in a larger cell the band may take its electrons.", "Its H is bonded as at charge +1, and metals nearby trap the two further electrons. Except in Ga-rich films with no In, such forms nearly always lie over their site's form at +1 in HSE06, even with the Fermi level at the conduction edge.", "The film doesn't go back once this defect is undone, so its changes include a lasting rearrangement."], "nuclei": [{"nucleus": "²H of atom 170", "is": "an H on metal", "neighbours_(and_how_many_O_each_metal_has)": "Ga at 1.69 Å (3 O), In at 2.03 Å (5 O); nearest O at 2.53 and 2.61 Å", "C_Q_MHz": {"r²SCAN": 0.044, "LAK": 0.046, "HSE06": 0.046}, "η": {"r²SCAN": 0.56, "LAK": 0.55, "HSE06": 0.56}}, {"nucleus": "¹⁷O of atom 114", "is": "the most changed O within 4 Å", "neighbours_(and_how_many_O_each_metal_has)": "In at 2.08 Å (5 O), In at 2.16 Å (6 O), In at 2.19 Å (6 O)", "from_the_defect_Å": 2.93, "in_the_perfect_film": "Ga at 1.97 Å (4 O), In at 2.19 Å (5 O), In at 2.24 Å (6 O), In at 2.34 Å (6 O)", "moved_from_there_Å": 0.22, "in_the_perfect_film_in_r²SCAN": {"C_Q_MHz": -3.71, "η": 0.51}, "C_Q_MHz": {"r²SCAN": 5.44, "LAK": -5.04, "HSE06": 5.76}, "η": {"r²SCAN": 0.99, "LAK": 0.99, "HSE06": 0.98}}, {"nucleus": "⁷¹Ga of atom 49", "is": "the nearest metal to an H on metal", "neighbours": "O at 1.82, 1.85 and 1.88 Å; H at 1.69 Å; nearest metal In at 2.98 Å", "from_the_defect_Å": 1.69, "in_the_perfect_film": "O at 1.81, 1.84, 1.87 and 1.88 Å; nearest metal In at 3.08 Å", "moved_from_there_Å": 0.09, "in_the_perfect_film_in_r²SCAN": {"C_Q_MHz": 14.7, "η": 1.0}, "C_Q_MHz": {"r²SCAN": 19.4, "LAK": 19.5, "HSE06": 20.6}, "η": {"r²SCAN": 0.69, "LAK": 0.69, "HSE06": 0.69}}, {"nucleus": "¹¹⁵In of atom 28", "is": "a metal with a share of the trapped electrons", "neighbours": "O at 2.17 and 2.23 Å; nearest metal Ga at 3.01 Å", "from_the_defect_Å": 3.64, "in_the_perfect_film": "O at 2.06, 2.09, 2.16, 2.20 and 2.28 Å; nearest metal Zn at 3.08 Å", "moved_from_there_Å": 1.9, "s_electrons_gained_in_r²SCAN": 0.34, "in_the_perfect_film_in_r²SCAN": {"C_Q_MHz": 180, "η": 0.78}, "C_Q_MHz": {"r²SCAN": 292, "LAK": 292, "HSE06": 300}, "η": {"r²SCAN": 0.83, "LAK": 0.89, "HSE06": 0.88}}], "other_atoms_within_4_Å": {"columns": "the atom (and its neighbours), its distance from the defect in Å, C_Q in MHz in the perfect film in r²SCAN, the same here in r²SCAN, LAK and HSE06, and η here in r²SCAN", "rows": ["In 16 (5 O and 1 H, was 6 O) 2.03 -225 -281 -280 -300 0.16", "O 124 (InGaZn, was In2Zn) 2.48 3.82 -3.40 -3.36 -3.70 0.61", "O 158 (In2Ga) 2.53 5.12 5.13 4.83 5.36 0.72", "O 128 (In3Ga) 2.64 2.51 -2.16 -2.08 -2.23 0.87", "Ga 43 (4 O) 2.68 -27.4 23.6 23.9 24.8 0.40", "O 131 (In2GaZn) 2.89 -2.06 -2.27 -2.16 -2.32 0.18", "O 140 (InGaZn) 2.97 5.86 5.26 4.97 5.64 0.74", "In 30 (5 O) 3.04 231 231 228 241 0.55", "O 79 (In2GaZn) 3.21 -2.35 -2.50 -2.35 -2.60 0.15", "O 134 (In3Zn) 3.23 2.23 2.41 2.29 2.48 0.59", "Zn 69 (4 O) 3.27 -26.2 29.6 30.2 30.1 0.88", "O 145 (InGa2) 3.36 5.09 4.90 4.63 5.07 0.26", "O 153 (In4) 3.54 -2.46 -2.48 -2.29 -2.61 0.17", "O 89 (InGa2) 3.64 -5.42 4.48 4.30 4.76 0.73", "In 25 (6 O) 3.64 -103 79 79 85 0.82", "In 3 (5 O) 3.66 -290 279 275 296 0.80", "In 35 (5 O) 3.90 -259 -260 -259 -274 0.70"]}, "run_times": ["r²SCAN ground state, with core levels and field gradients, in VASP, 2 runs (171 atoms): 487 to 619 s each on 16 vCPUs (AMD EPYC).", "LAK ground state, with core levels and field gradients, in VASP (171 atoms): 750 s on 16 vCPUs (AMD EPYC).", "HSE06 ground state, with core levels and field gradients, in VASP (171 atoms): 4,275 s on 16 vCPUs (Intel Xeon)."]}